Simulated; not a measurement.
{"formula": "C22H14Cl2F4N6O2Zn", "space_group": "C2", "property": "electric field gradients and quadrupole couplings", "method": {"name": "r²SCAN+rVV10", "program": "dft", "known_error": "In our tests on 74 crystals, 83 quadrupole couplings of various elements lay typically 10% from the measured ones, and within 25% four times in five, though small ones can be far off."}, "notes": ["The gradients are for atoms at rest. Vzz is the tensor's principal value of largest size. A coupling is the size of eQVzz/h, for the isotope's tabulated quadrupole moment Q (Stone, IAEA, INDC(NDS)-0833, 2021). A site's number counts its element's sites in the structure's order.", "Our tests had no ²H, and no ¹⁴N in a molecule. Where water or a CH₃, NH₃ or NH₄ group turns, a measured coupling is an average, and can be far smaller.", "The remaining notes are on the crystal's structure and ground state.", "In a crystal of molecules, the gap in r²SCAN+rVV10 was typically 35 to 45% narrower than by G₀W₀ in our tests."], "caution": "Some of these results are doubtful; see the notes after them.", "structure": {"cell": {"a": 12.998, "b": 5.212, "c": 16.383, "beta": 99.52}, "sites": [["Zn", "2a", 0, -0.0378, 0], ["C", "4c", 0.087, 0.5049, 0.1957], ["C", "4c", 0.0914, 0.3112, 0.1384], ["C", "4c", 0.088, 0.2992, 0.8867], ["C", "4c", 0.0906, 0.4983, 0.8305], ["C", "4c", 0.1092, 0.6726, 0.6012], ["C", "4c", 0.1564, 0.8674, 0.5635], ["C", "4c", 0.1635, 0.4809, 0.6484], ["C", "4c", 0.1848, 0.6262, 0.2408], ["C", "4c", 0.18, 0.1834, 0.3786], ["C", "4c", 0.2276, 0.9884, 0.3395], ["C", "4c", 0.2351, 0.3702, 0.4265], ["O", "4c", 0.228, 0.0571, 0.7684], ["N", "4c", -0.0028, 0.2097, 0.9023], ["N", "4c", 0.0039, 0.5995, 0.7896], ["N", "4c", 0.1618, 0.8197, 0.2908], ["H", "4c", 0.0839, 0.8424, 0.2901], ["H", "4c", 0.1096, 1.0117, 0.5272], ["H", "4c", 0.1232, 0.3316, 0.6761], ["H", "4c", 0.1644, 0.2406, 0.1235], ["H", "4c", 0.1587, 0.2138, 0.9198], ["H", "4c", 0.164, 0.5785, 0.8194], ["H", "4c", 0.1936, 0.5168, 0.4547], ["Cl", "4c", 0.1523, 0.7705, 0.0189], ["F", "4c", 0.004, 0.6685, 0.5911], ["F", "4c", 0.0743, 0.1846, 0.3673]], "relaxed_in": "r²SCAN+rVV10", "starting_structure": "a measured one from the Crystallography Open Database"}, "values": {"sites": {"Zn": {"Vzz_1e21_V_per_m2": -3.5, "asymmetry": 0.04, "isotope": "67Zn", "quadrupole_coupling_size_MHz": 10.3, "highest_NQR_line_MHz": 3.1}, "C1": {"Vzz_1e21_V_per_m2": 2.24, "asymmetry": 0.58}, "C2": {"Vzz_1e21_V_per_m2": 3.24, "asymmetry": 0.83}, "C3": {"Vzz_1e21_V_per_m2": 3.8, "asymmetry": 0.79}, "C4": {"Vzz_1e21_V_per_m2": 3.27, "asymmetry": 0.62}, "C5": {"Vzz_1e21_V_per_m2": -4.22, "asymmetry": 0.9}, "C6": {"Vzz_1e21_V_per_m2": 1.9, "asymmetry": 0.08}, "C7": {"Vzz_1e21_V_per_m2": 1.8, "asymmetry": 0.55}, "C8": {"Vzz_1e21_V_per_m2": 2.93, "asymmetry": 0.67}, "C9": {"Vzz_1e21_V_per_m2": 4.55, "asymmetry": 0.63}, "C10": {"Vzz_1e21_V_per_m2": -2.4, "asymmetry": 0.06}, "C11": {"Vzz_1e21_V_per_m2": 2.37, "asymmetry": 0.18}, "O": {"Vzz_1e21_V_per_m2": -15.4, "asymmetry": 0.1, "isotope": "17O", "quadrupole_coupling_size_MHz": 9.54, "highest_NQR_line_MHz": 2.86}, "N1": {"Vzz_1e21_V_per_m2": -6.93, "asymmetry": 0.33, "isotope": "14N", "quadrupole_coupling_size_MHz": 3.43, "highest_NQR_line_MHz": 2.85}, "N2": {"Vzz_1e21_V_per_m2": -10.4, "asymmetry": 0.46, "isotope": "14N", "quadrupole_coupling_size_MHz": 5.15, "highest_NQR_line_MHz": 4.45}, "N3": {"Vzz_1e21_V_per_m2": -6.52, "asymmetry": 0.54, "isotope": "14N", "quadrupole_coupling_size_MHz": 3.22, "highest_NQR_line_MHz": 2.86}, "H1": {"Vzz_1e21_V_per_m2": 3.22, "asymmetry": 0.18, "isotope": "2H", "quadrupole_coupling_size_MHz": 0.223, "highest_NQR_line_MHz": 0.177}, "H2": {"Vzz_1e21_V_per_m2": 2.92, "asymmetry": 0.07, "isotope": "2H", "quadrupole_coupling_size_MHz": 0.202, "highest_NQR_line_MHz": 0.155}, "H3": {"Vzz_1e21_V_per_m2": 2.88, "asymmetry": 0.05, "isotope": "2H", "quadrupole_coupling_size_MHz": 0.199, "highest_NQR_line_MHz": 0.152}, "H4": {"Vzz_1e21_V_per_m2": 2.78, "asymmetry": 0.06, "isotope": "2H", "quadrupole_coupling_size_MHz": 0.192, "highest_NQR_line_MHz": 0.147}, "H5": {"Vzz_1e21_V_per_m2": 2.69, "asymmetry": 0.07, "isotope": "2H", "quadrupole_coupling_size_MHz": 0.186, "highest_NQR_line_MHz": 0.143}, "H6": {"Vzz_1e21_V_per_m2": 2.82, "asymmetry": 0.06, "isotope": "2H", "quadrupole_coupling_size_MHz": 0.195, "highest_NQR_line_MHz": 0.149}, "H7": {"Vzz_1e21_V_per_m2": 2.85, "asymmetry": 0.06, "isotope": "2H", "quadrupole_coupling_size_MHz": 0.197, "highest_NQR_line_MHz": 0.15}, "Cl": {"Vzz_1e21_V_per_m2": 11.5, "asymmetry": 0.05, "Vzz_axis": "towards a neighbouring Zn", "isotope": "35Cl", "quadrupole_coupling_size_MHz": 22.7, "highest_NQR_line_MHz": 11.3}, "F1": {"Vzz_1e21_V_per_m2": 27.8, "asymmetry": 0.18}, "F2": {"Vzz_1e21_V_per_m2": 27.6, "asymmetry": 0.13}}}, "ground_state": {"method": "r²SCAN+rVV10", "program": "dft", "energy_above_hull_meV_per_atom": 293, "magnetic_order": "none"}, "notes_on_the_results": {"notes": ["Among the atoms of Cl, Vzz lies along 2 different directions.", "By Löwdin's projections, Cl's p orbital along the axis of Vzz holds 1.79 electrons, and the two across it 1.95 each on average. These counts move charge from anions to cations, so they compare only between sites with like neighbours, and to about 0.03 electron. In our tests an imbalance of under 0.2 electron followed the gradient poorly.", "Where the asymmetry is near 1, Vzz's sign and axis say little.", "The remaining notes are on the crystal's structure and ground state.", "Its volume ends 9% smaller than in the measured structure from which it began. The calculation leaves out thermal and zero-point expansion."]}, "run_times": {"this_property": ["r²SCAN+rVV10 single point with electric field gradients (51 atoms, 80 k-points): 49 s on 16 vCPUs (Intel Xeon).", "r²SCAN+rVV10 single point (51 atoms, 80 k-points): 31 s on 16 vCPUs (AMD EPYC).", "Together these used 21 vCPU-minutes."]}}